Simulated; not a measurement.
{"formula": "Sn6Te3SeS2", "space_group": "C2/m", "property": "band gap", "method": {"name": "HSE06, without phonons or spin–orbit coupling, but for the values that name the coupling", "program": "dft", "known_error": "In our tests HSE06 closed several narrow gaps, of up to 0.3 eV, and an optical one of 0.75 eV. A zero can also be false where the real crystal has a lower symmetry."}, "notes": ["The calculation keeps the crystal's symmetry, so it could miss a gap that needs orbitals or charges to order, or atoms to pair.", "The change that spin–orbit coupling makes to the gap is from HSE06 made self-consistent with it.", "A gap that the coupling opens usually lies between inverted bands.", "The remaining notes are on the crystal's structure and ground state.", "The ground state's two gaps alone don't show whether spin–orbit coupling has inverted the bands."], "caution": "The crystal's structure or ground state is in some doubt; see the notes after the results.", "structure": {"cell": {"a": 7.472, "b": 12.95, "c": 7.42, "beta": 109.65}, "sites": [["Sn", "4i", 0.2357, 0, 0.7261], ["Sn", "8j", 0.2455, 0.3301, 0.727], ["Te", "2a", 0, 0, 0], ["Te", "4g", 0, 0.3361, 0], ["Se", "2d", 0, 0.5, 0.5], ["S", "4h", 0, 0.1683, 0.5]], "relaxed_in": "r²SCAN+rVV10", "starting_structure": "a calculated one from the Alexandria database"}, "values": {"band_gap_eV": 0.0, "band_gap_with_spin_orbit_eV": 0.08}, "ground_state": {"method": "r²SCAN+rVV10", "program": "dft", "energy_above_hull_meV_per_atom": 56, "band_gap_eV": 0.0, "band_gap_with_spin_orbit_eV": 0.08, "magnetic_order": "none"}, "notes_on_the_results": {"notes": ["The valence and conduction bands overlap, by at least 0.03 eV.", "The remaining notes are on the crystal's structure and ground state.", "The ground state's bands, in r²SCAN+rVV10, touch or overlap only slightly, and that functional can close a real gap."]}, "run_times": {"this_property": ["HSE06 single point with band energies (12 atoms, 60 k-points, bands at 4 k-points): 30 s on 32 vCPUs (AMD EPYC).", "HSE06+SOC single point with band energies, 5 runs (12 atoms, 60 k-points): from 6.9 min (bands at 2 k-points) to 11 min (bands at 15 k-points) on 16 vCPUs (AMD EPYC), summing to 42 min.", "Together these used 11 vCPU-hours."]}}